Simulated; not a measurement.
{"formula": "K2ReBr4F2", "space_group": "C2/m", "property": "band gap", "method": {"name": "HSE06, without phonons or spin–orbit coupling", "program": "dft", "known_error": "In our one test on a magnet of a 4d or 5d metal HSE06's gap was about 2 eV wider than the measured one, and in 44 magnetic insulators of 3d metals it missed by 0.7 eV on average."}, "notes": ["Whether the gap is direct is judged in the zone of the magnetic cell, which is twice as large as the crystal's primitive cell and folds its bands.", "Excitations within a partly filled d shell can absorb light far below this gap.", "Spin–orbit coupling, which is left out, may change this gap.", "The remaining notes are on the crystal's structure and ground state.", "The magnetic orders were compared without spin–orbit coupling, which is strong on Re, and can change which is lowest.", "r²SCAN+rVV10 can choose the wrong magnetic order, or give one to a crystal that really has none."], "values": {"band_gap_eV": 2.68, "gap_type": "indirect", "least_direct_gap_eV": 2.73, "band_gap_with_spin_orbit_eV": null}, "structure": {"cell": {"a": 11.483, "b": 7.237, "c": 7.136, "beta": 127.9}, "sites": [["K", "4i", 0.2517, 0, 0.8116], ["Re", "2a", 0, 0, 0], ["Br", "8j", 0.037, 0.2459, 0.2817], ["F", "4i", 0.2098, 0, 0.1425]], "relaxed_in": "r²SCAN+rVV10", "starting_structure": "a calculated one from the Alexandria database"}, "ground_state": {"method": "r²SCAN+rVV10", "program": "dft", "energy_above_hull_meV_per_atom": 33, "band_gap_eV": 1.55, "band_gap_with_spin_orbit_eV": 1.44, "magnetic_order": "antiferromagnetic"}, "notes_on_the_results": {"notes": ["HSE06 with spin–orbit coupling isn't set up here for magnets. The change that the coupling makes in r²SCAN+rVV10 would leave a gap of 2.57 eV, but what it does to this partly filled shell there needn't hold in HSE06."]}, "run_times": {"this_property": ["HSE06 single point with band energies (18 atoms, 18 k-points, bands at 6 k-points, spin-polarised): 32 s on 16 vCPUs (Intel Xeon)."]}}